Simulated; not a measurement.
{"formula": "CsB9H14", "space_group": "P-1", "property": "orbital make-up of the electronic states", "method": {"name": "r²SCAN, with Löwdin's projections of the states", "program": "our DFT code", "known_error": "In our tests on 61 crystals, our DFT code and VASP agreed within 0.05 eV on a centre and 1 point on a share nine times in ten, but another choice of orbitals often changes a share by 10 to 60% of itself, and typically moves a centre by 0.1 eV, or by 0.3 for an early metal's d and 0.7 for a metal's p."}, "notes": ["Our DFT code projects the states on free atoms' orbitals, made orthogonal by Löwdin's method, and our own script averages over energy, so counts and shares are approximate.", "A shell's centre is the mean energy of the middle 80% of its filled states, over all its element's atoms, and its marks are the means around their 10% and 90% points. Its count includes its share of the bonds, so a formally empty shell has one too.", "Energies are from the valence-band top, and states are counted down to −12 eV, or −17 for Cs 5p and B 2p. A shell may have gaps between its marks, so its centre is a mean and needn't be a level. Weight in a distant band can pull a mark far out, and the centre too.", "The shares of the highest filled and the lowest empty state are means over any states that are degenerate with them. Those within 0.3 eV can differ, since a flatter band nearby can outweigh that state.", "The rest of the states lies in shells that aren't named, such as most elements' outer s, or in no orbital, as between the atoms. Most metals' empty p shells aren't projected on, so their neighbours' counts and shares take in part of that weight.", "The empty d shell of Cs isn't projected on, so the other atoms' shares take in part of that weight.", "These states are calculated without spin–orbit coupling, which would split Cs 5p.", "The remaining notes are on the crystal's structure and ground state.", "The gap in r²SCAN is typically 20 to 30% too narrow, by our tests."], "values": {"filled_shells": {"Cs 5p": {"electrons_per_atom": 6.0, "centre_eV": -7.37, "lower_mark_eV": -7.6, "upper_mark_eV": -6.5}, "B 2p": {"electrons_per_atom": 2.5, "centre_eV": -3.7, "lower_mark_eV": -9.0, "upper_mark_eV": -1.0}, "H 1s": {"electrons_per_atom": 0.9, "centre_eV": -3.91, "lower_mark_eV": -8.5, "upper_mark_eV": -1.6}}, "shares_within_0.3_eV_of_the_valence_band_top_percent": {"B 2p": 86, "H 1s": 12, "the rest": 2}, "shares_within_0.3_eV_of_the_conduction_band_bottom_percent": {"B 2p": 74, "H 1s": 16, "the rest": 10}, "shares_of_the_highest_filled_state_percent": {"B 2p": 85, "H 1s": 13, "the rest": 2}, "shares_of_the_lowest_empty_state_percent": {"B 2p": 67, "H 1s": 19, "the rest": 13}}, "structure": {"cell": {"a": 5.717, "b": 8.786, "c": 9.808, "alpha": 87.53, "beta": 83.55, "gamma": 81.73}, "sites": [["Cs", "2i", 0.0887, 0.2814, 0.2844], ["B", "2i", 0.1127, 0.1405, 0.7712], ["B", "2i", 0.1391, 0.3148, 0.8521], ["B", "2i", 0.177, 0.3044, 0.6691], ["B", "2i", 0.2571, 0.1292, 0.9183], ["B", "2i", 0.2838, 0.1142, 0.6148], ["B", "2i", 0.3508, 0.9951, 0.7698], ["B", "2i", 0.3819, 0.3851, 0.7531], ["B", "2i", 0.4062, 0.296, 0.9179], ["B", "2i", 0.4655, 0.2757, 0.5813], ["H", "2i", 0.0305, 0.6058, 0.0946], ["H", "2i", 0.0782, 0.9013, 0.2215], ["H", "2i", 0.1806, 0.0809, 1.0268], ["H", "2i", 0.0342, 0.3855, 0.6084], ["H", "2i", 0.199, 0.0683, 0.5213], ["H", "2i", 0.2959, 0.8679, 0.785], ["H", "2i", 0.3385, 0.7318, 0.3821], ["H", "2i", 0.4505, 0.3592, 0.0145], ["H", "2i", 0.4166, 0.5158, 0.7409], ["H", "2i", 0.4303, 0.688, 0.1827], ["H", "2i", 0.4604, 0.3369, 0.4699], ["H", "2i", 0.4401, 0.0028, 0.2321], ["H", "2i", 0.5081, 0.1192, 0.5806], ["H", "2i", 0.482, 0.1473, 0.9281]], "relaxed_in": "r²SCAN", "starting_structure": "a measured one from the Crystallography Open Database"}, "ground_state": {"method": "r²SCAN", "program": "our DFT code", "energy_above_hull_meV_per_atom": 71, "magnetic_order": "none"}, "notes_on_the_results": {"notes": ["The highest energy at which Cs 5p holds most of the states is −7.25 eV, and the next band begins 0.05 eV above that."]}, "run_times": {"this_property": ["Our DFT code, r²SCAN single point with density of states (48 atoms, 45 k-points, 420-point k-mesh for the density of states): 88 s on 16 vCPUs (AMD EPYC)."]}}